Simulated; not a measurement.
{"material": "amorphous SiO₂/largely crystalline HfO₂ with an oxide layer of Sr", "family": "dipole layers between amorphous silica and largely crystalline hafnia", "design": {"dopant": "Sr", "codopant": null, "share": 50}, "added_cations_1e14_per_cm2": {"Sr": 7.26}, "method": "Learned potentials made this structure. NEP89 quenched the two films, and PET-MAD relaxed them, and then, with every mass set to 25 u, melted the middle of the stack at 5000 K, held it at 3200 K for 4.5 ps, cooled it to 1400 K in 9 ps and then to 100 K, and relaxed it. r²SCAN at 500 eV (PAW, Γ point, dipole correction) then relaxed it for up to 12 steps, towards 0.12 eV/Å. Atoms tagged 0 stayed where the potentials put them, and those tagged 2 moved as one body. The undoped stacks' and crystalline oxides' values were calculated beforehand in the DFT code, with the same PAW files. A threshold shift is the vacuum step of a blank, which is the same stack with a layer of HfO₂, less this stack's.", "check_against_measurements": "This method missed its check: for six elements, differences between mean shifts were 0.32 V off, where 0.25 was allowed and predicting no change gives 0.44. That supports a large change's direction, and not its size. The other quantities are unchecked. Measured with Sr alone, in other stacks: the most negative of five caps of unknown dose (Kirsch et al., Applied Physics Letters, 2008), whose shifts were 0.25 to 0.6 V in size (Sivasubramani et al., VLSI Symposium 2007).", "limits": "There is no silicon channel, gate metal or fixed charge, and the layer was put at the interface by hand. The potentials have no explicit long-range electrostatics. PET-MAD's energies favour large dipoles more than r²SCAN's do, so it probably exaggerates differences between layers. The slab's free faces can set its gap. The melt's height is fixed by an assumed volume for each oxide, which the added thickness mostly repeats.", "note": "This is one small glass. Its step scatters from glass to glass by 0.6 to 1.2 V, depending on the layer, so only the mean of many is a prediction. A state's shares are as the DFT code divides it among the atoms, and another division would give other shares.", "zero_of_the_shifts": "The blank only adds HfO₂ to HfO₂, which should shift nothing, yet its vacuum step lies 0.26 ± 0.05 V from that of the stack with no layer, for an unknown cause. So the zero of these shifts is unsure by about that much, and those from the blank were mostly more negative than the measured ones.", "threshold_shift_of_all_cells_V": {"mean": -1.185, "standard_error": 0.085, "cells": 127, "mean_from_the_stack_with_no_layer": -0.909}, "r2SCAN": {"vacuum_step_hafnia_less_silica_eV": -0.191, "slab_gap_eV": 3.998, "highest_filled_state_shares": {"O": 0.95, "Si": 0.04, "Hf": 0.01, "Sr": 0.01}, "lowest_empty_state_shares": {"O": 0.72, "Si": 0.24, "Hf": 0.01, "Sr": 0.03}, "threshold_shift_V": -1.505, "largest_force_left_eV_per_angstrom": 0.109, "dopants": {"Sr": {"effective_coordination_number": 4.95, "oxygen_bond_angstrom": 2.5, "share_of_its_oxygens_on_Si": 0.55, "share_of_its_oxygens_on_Hf": 0.55}}, "Si_O_Si_bridges": 41, "oxygens_on_one_Si": 14, "O_O_bonds": 0}, "structure_from_the_learned_potentials": {"cell_angstrom": [10.5, 10.5, 29.0], "elements": "O O O O O Si Si O O O O O O O Si O O Si O O O Si Si Si Si O O Si O O O Si O Si O O O O O O O Si O O O Si O Si O O Si Si O O Si O Si O O Si Si O O O Si O Si O O Si O Si O O O O Hf Hf O Hf Hf O O O O O O O O Hf O O Hf Hf O Hf O Hf Hf O O O Hf O Hf Hf O Hf O Hf O O O O Hf O Hf Hf O Hf O Hf O Hf O O O O O O O O O O O O O O O Hf Hf Hf O O O O Sr Sr O O Sr O Sr O Sr Sr Sr Sr O O", "tags": "0001000011000001111000010111010011111001001001101011111011010011100111102112122122111112222121222111112112221121221212221112111222121122212121121111111111111111", "positions_angstrom": [[8.595, 2.858, 5.139], [7.49, 2.323, 7.449], [4.572, 2.184, 7.734], [4.03, 6.035, 12.498], [8.938, 7.068, 8.391], [7.246, 3.088, 6.04], [4.482, 1.883, 6.144], [7.182, 4.684, 6.323], [7.677, 2.986, 12.01], [3.685, 0.861, 9.644], [0.291, 10.341, 7.804], [3.583, 8.041, 5.687], [9.866, 8.601, 6.098], [5.073, 6.066, 6.251], [10.054, 2.414, 5.741], [6.527, 5.09, 10.746], [1.515, 5.31, 12.498], [5.119, 1.466, 9.127], [5.894, 2.593, 9.982], [5.875, 2.416, 5.46], [7.478, 7.368, 6.289], [3.532, 6.531, 6.291], [8.811, 2.454, 8.371], [5.967, 9.363, 10.351], [6.568, 6.095, 6.826], [8.375, 3.548, 9.506], [1.868, 9.555, 10.126], [2.905, 2.272, 13.053], [2.935, 6.519, 7.812], [3.01, 5.158, 10.144], [10.207, 0.818, 5.403], [3.209, 9.513, 6.275], [3.388, 3.427, 11.984], [0.61, 8.972, 10.964], [0.822, 9.367, 12.454], [1.238, 2.283, 13.02], [9.073, 1.174, 9.3], [2.65, 5.409, 5.478], [6.499, 6.269, 8.447], [6.374, 10.057, 11.732], [4.184, 0.282, 5.899], [2.167, 3.931, 6.019], [0.656, 5.561, 8.968], [8.343, 9.506, 7.916], [10.048, 2.59, 7.351], [7.154, 6.373, 9.919], [3.422, 0.779, 13.073], [9.527, 10.202, 8.813], [8.706, 6.106, 10.49], [0.786, 3.398, 5.315], [3.01, 5.026, 11.808], [0.931, 6.162, 13.834], [9.772, 9.606, 10.269], [6.049, 0.056, 9.187], [10.014, 6.512, 9.582], [2.064, 4.099, 7.653], [3.268, 9.804, 9.426], [1.849, 7.381, 14.31], [1.741, 9.798, 5.679], [7.092, 3.517, 10.632], [8.673, 8.107, 7.121], [3.147, 9.31, 7.877], [0.432, 7.432, 10.538], [4.376, 8.926, 10.282], [5.971, 8.481, 15.206], [3.262, 2.797, 5.614], [2.335, 5.307, 8.724], [6.781, 7.921, 10.347], [6.408, 0.949, 13.988], [7.134, 10.255, 13.188], [6.043, 6.863, 15.303], [0.245, 10.005, 6.214], [3.914, 2.711, 23.794], [7.231, 0.658, 18.96], [2.929, 5.897, 18.911], [1.473, 2.71, 23.855], [8.98, 1.098, 19.747], [2.622, 4.46, 23.429], [9.122, 7.959, 21.84], [0.748, 9.728, 18.073], [0.034, 6.209, 22.33], [9.163, 9.715, 23.791], [5.11, 6.222, 20.232], [0.146, 4.27, 18.134], [8.701, 0.033, 13.119], [4.72, 9.758, 20.11], [2.753, 3.0, 19.376], [9.162, 2.714, 23.793], [6.721, 2.712, 23.848], [2.621, 0.959, 23.428], [6.402, 0.962, 22.029], [8.008, 3.035, 19.322], [7.868, 4.461, 23.422], [4.126, 4.505, 19.643], [1.472, 9.708, 23.853], [0.035, 2.711, 22.324], [9.125, 0.968, 21.837], [0.853, 3.13, 14.839], [3.791, 1.115, 19.715], [4.677, 8.113, 18.034], [3.076, 2.972, 14.542], [5.307, 4.216, 18.034], [2.621, 7.958, 23.43], [6.48, 4.277, 14.271], [7.419, 2.632, 14.458], [5.284, 6.212, 22.32], [6.398, 4.462, 22.031], [7.869, 7.961, 23.422], [9.423, 2.849, 14.394], [6.406, 2.494, 18.201], [3.874, 0.962, 21.843], [10.41, 6.254, 20.258], [6.722, 6.212, 23.846], [3.915, 9.714, 23.8], [9.084, 7.787, 19.62], [3.873, 7.966, 21.843], [3.648, 7.719, 19.637], [7.871, 0.962, 23.42], [1.15, 0.961, 22.039], [0.037, 9.709, 22.324], [8.278, 5.967, 18.934], [1.063, 2.484, 18.39], [10.4, 2.628, 20.224], [5.284, 2.711, 22.321], [2.074, 0.63, 18.881], [4.857, 0.993, 17.965], [10.084, 1.025, 18.109], [1.148, 4.462, 22.043], [1.474, 6.209, 23.861], [3.917, 6.212, 23.797], [9.971, 9.74, 20.11], [6.722, 9.712, 23.848], [1.306, 9.788, 16.241], [1.946, 8.39, 18.962], [9.119, 4.468, 21.838], [3.87, 4.466, 21.84], [9.163, 6.211, 23.802], [7.124, 2.456, 16.417], [1.15, 7.956, 22.041], [6.027, 9.617, 18.338], [5.283, 9.712, 22.325], [9.383, 4.541, 19.661], [6.679, 9.175, 16.503], [6.4, 7.963, 22.031], [4.537, 9.088, 14.888], [9.92, 8.162, 17.846], [3.296, 8.75, 12.889], [3.432, 0.592, 15.689], [1.449, 2.259, 16.476], [7.007, 8.761, 13.906], [6.388, 6.406, 17.701], [1.089, 5.073, 15.109], [10.218, 9.006, 14.536], [5.179, 2.631, 20.184], [4.323, 5.148, 14.738], [7.556, 6.152, 13.295], [9.756, 1.674, 11.886], [1.128, 6.404, 17.42], [7.256, 8.414, 19.269], [9.878, 6.593, 13.732]]}, "structure_after_r2SCAN": {"cell_angstrom": [10.5, 10.5, 29.0], "elements": "O O O O O Si Si O O O O O O O Si O O Si O O O Si Si Si Si O O Si O O O Si O Si O O O O O O O Si O O O Si O Si O O Si Si O O Si O Si O O Si Si O O O Si O Si O O Si O Si O O O O Hf Hf O Hf Hf O O O O O O O O Hf O O Hf Hf O Hf O Hf Hf O O O Hf O Hf Hf O Hf O Hf O O O O Hf O Hf Hf O Hf O Hf O Hf O O O O O O O O O O O O O O O Hf Hf Hf O O O O Sr Sr O O Sr O Sr O Sr Sr Sr Sr O O", "tags": "0001000011000001111000010111010011111001001001101011111011010011100111102112122122111112222121222111112112221121221212221112111222121122212121121111111111111111", "positions_angstrom": [[8.595, 2.858, 5.139], [7.49, 2.323, 7.449], [4.572, 2.184, 7.734], [3.961, 5.824, 12.544], [8.938, 7.068, 8.391], [7.246, 3.088, 6.04], [4.482, 1.883, 6.144], [7.182, 4.684, 6.323], [7.654, 2.872, 11.971], [3.652, 0.832, 9.64], [0.291, 10.341, 7.804], [3.583, 8.041, 5.687], [9.866, 8.601, 6.098], [5.073, 6.066, 6.251], [10.054, 2.414, 5.741], [6.5, 5.022, 10.74], [1.43, 5.132, 12.378], [5.091, 1.418, 9.113], [5.884, 2.533, 9.96], [5.875, 2.416, 5.46], [7.478, 7.368, 6.289], [3.532, 6.531, 6.291], [8.811, 2.454, 8.371], [5.927, 9.31, 10.315], [6.568, 6.095, 6.826], [8.352, 3.545, 9.487], [1.839, 9.484, 10.114], [2.849, 2.046, 12.922], [2.935, 6.519, 7.812], [3.015, 5.106, 10.129], [10.207, 0.818, 5.403], [3.209, 9.513, 6.275], [3.311, 3.247, 11.88], [0.579, 8.931, 10.966], [0.753, 9.31, 12.462], [1.185, 2.071, 12.894], [9.063, 1.168, 9.292], [2.65, 5.409, 5.478], [6.499, 6.269, 8.447], [6.354, 10.066, 11.646], [4.184, 0.282, 5.899], [2.167, 3.931, 6.019], [0.657, 5.571, 8.954], [8.343, 9.506, 7.916], [10.048, 2.59, 7.351], [7.121, 6.324, 9.932], [3.389, 0.564, 12.909], [9.527, 10.202, 8.813], [8.676, 6.047, 10.459], [0.786, 3.398, 5.315], [2.957, 4.851, 11.777], [0.803, 5.927, 13.722], [9.759, 9.597, 10.264], [5.988, -0.013, 9.121], [9.989, 6.481, 9.579], [2.064, 4.099, 7.653], [3.24, 9.773, 9.434], [1.669, 7.176, 14.212], [1.741, 9.798, 5.679], [7.081, 3.45, 10.61], [8.673, 8.107, 7.121], [3.147, 9.31, 7.877], [0.376, 7.392, 10.568], [4.341, 8.866, 10.26], [5.783, 8.245, 15.136], [3.262, 2.797, 5.614], [2.335, 5.307, 8.724], [6.736, 7.864, 10.36], [6.301, 0.749, 13.996], [6.998, 10.059, 13.166], [5.904, 6.633, 15.25], [0.245, 10.005, 6.214], [3.795, 2.435, 23.66], [7.132, 0.39, 18.843], [2.838, 5.628, 18.742], [1.354, 2.434, 23.721], [8.879, 0.826, 19.621], [2.503, 4.184, 23.295], [9.003, 7.683, 21.707], [0.656, 9.461, 17.957], [-0.086, 5.933, 22.197], [9.044, 9.439, 23.657], [4.998, 5.939, 20.09], [0.058, 3.994, 18.007], [8.581, -0.25, 13.175], [4.622, 9.482, 19.981], [2.635, 2.715, 19.29], [9.043, 2.438, 23.659], [6.602, 2.436, 23.714], [2.502, 0.684, 23.294], [6.283, 0.686, 21.896], [7.896, 2.768, 19.239], [7.749, 4.185, 23.288], [3.995, 4.23, 19.509], [1.353, 9.432, 23.72], [-0.084, 2.435, 22.191], [9.006, 0.692, 21.703], [0.8, 2.882, 14.731], [3.686, 0.845, 19.594], [4.579, 7.849, 17.911], [3.013, 2.723, 14.425], [5.168, 3.933, 17.887], [2.502, 7.682, 23.297], [6.404, 4.045, 14.242], [7.363, 2.413, 14.429], [5.164, 5.936, 22.187], [6.279, 4.186, 21.897], [7.75, 7.685, 23.289], [9.378, 2.567, 14.319], [6.299, 2.23, 18.122], [3.755, 0.686, 21.709], [10.308, 5.981, 20.122], [6.603, 5.936, 23.712], [3.796, 9.438, 23.666], [8.997, 7.515, 19.48], [3.754, 7.69, 21.71], [3.545, 7.449, 19.507], [7.752, 0.686, 23.286], [1.031, 0.685, 21.905], [-0.082, 9.433, 22.19], [8.225, 5.697, 18.747], [0.96, 2.209, 18.278], [10.3, 2.354, 20.088], [5.165, 2.435, 22.188], [1.987, 0.357, 18.738], [4.758, 0.732, 17.848], [9.986, 0.754, 17.984], [1.029, 4.186, 21.909], [1.355, 5.933, 23.727], [3.798, 5.936, 23.663], [9.878, 9.464, 19.975], [6.603, 9.436, 23.715], [1.226, 9.556, 16.135], [1.841, 8.105, 18.838], [9.0, 4.192, 21.704], [3.751, 4.19, 21.707], [9.044, 5.935, 23.668], [7.098, 2.247, 16.37], [1.031, 7.68, 21.908], [5.931, 9.351, 18.226], [5.164, 9.437, 22.191], [9.286, 4.269, 19.524], [6.564, 8.968, 16.368], [6.28, 7.687, 21.898], [4.32, 8.816, 14.898], [9.824, 7.905, 17.695], [3.197, 8.503, 12.856], [3.343, 0.385, 15.637], [1.397, 2.025, 16.368], [6.689, 8.536, 13.741], [6.27, 6.119, 17.636], [0.997, 4.828, 14.98], [10.13, 8.739, 14.506], [5.073, 2.365, 20.051], [4.248, 4.859, 14.768], [7.395, 5.948, 13.262], [9.653, 1.403, 11.925], [1.01, 6.135, 17.295], [7.165, 8.129, 19.12], [9.745, 6.326, 13.62]]}, "run_times": ["melt and quench of 2 cells with the learned potential PET-MAD, 64 runs (160 atoms): 2,060 to 5,392 s each on 4 vCPUs (AMD EPYC, Intel Xeon).", "r²SCAN relaxation, 127 runs (160 atoms): 83 to 706 s each on 16 vCPUs (AMD EPYC, Intel Xeon).", "HSE06 single point, 4 runs (160 atoms): 406 to 810 s each on 16 vCPUs (AMD EPYC, Intel Xeon)."]}